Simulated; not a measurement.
{"formula": "YAl7N8", "space_group": "Cm", "property": "point defect", "of": {"defect": "interstitial H"}, "method": {"name": "r²SCAN supercell at one k-point, searched from several starting structures in PBEsol, corrected for its size, and set against HSE06's band edges", "program": "VASP 6.6.1, with our DFT code for the band edges and the permittivity, and pydefect 0.10.1 for the correction", "known_error": "Hydrogen's levels were 0.07 eV from measured ones on average in eight semiconductors, though in wide gaps it came out deep where a shallow state is also seen; formation energies were 0.5 eV off for Schottky and Frenkel pairs, nearly all in halides, and a like calculation of neutral oxygen vacancies was 0.8 eV off."}, "notes": ["Charges from +1 to −1 were calculated, in a supercell of 64 atoms whose images lie 9.8 Å apart. There, at one mean-value k-point, away from Γ, VASP relaxed twelve defect structures with PBEsol, and then, with r²SCAN, the best at each charge that the defect held. A relaxation stops, often at its first step in the second functional, once it is predicted to gain under 4 meV more in the first or 8 meV in the second, and that gain is counted. One that runs out of steps may have up to 50 meV left. The size correction (after Kumagai and Oba) uses a static permittivity of 8.8 to 10.2 by axis.", "Only its likeliest places were calculated, so a lower one may have been missed. Only the nearest neighbours are listed, so longer bonds may be left out. HSE06 often makes so wide a gap too narrow, by a few tenths of an eV or, in the widest, by over 2 eV, so levels may lie further from one edge or both than is given, and one just inside the true gap may be missed. The edges' error also passes into the formation energies of charged states, and of those with a shallow or localised carrier.", "The remaining notes are on the crystal's structure and ground state.", "The gap in r²SCAN is typically 20 to 30% too narrow, by our tests."], "caution": "Some of these results are doubtful; see the notes after them.", "structure": {"cell": {"a": 10.182, "b": 6.377, "c": 7.505, "beta": 132.21}, "sites": [["Y", "2a", 0, 0, 0], ["Al", "2a", 0.0957, 0, 0.6747], ["Al", "2a", 0.5066, 0, 0.017], ["Al", "2a", 0.5782, 0, 0.6701], ["Al", "4b", 0.2526, 0.2555, 0.5069], ["Al", "4b", 0.3453, 0.2474, 0.1841], ["N", "2a", 0.219, 0, 0.0078], ["N", "2a", 0.285, 0, 0.6752], ["N", "2a", 0.7011, 0, 0.0124], ["N", "2a", 0.7467, 0, 0.6391], ["N", "4b", 0.0348, 0.2706, 0.1953], ["N", "4b", 0.4445, 0.2547, 0.5126]], "relaxed_in": "r²SCAN", "starting_structure": "an ordered model of a disordered alloy, made by putting other elements into a structure from the Materials Project or the Crystallography Open Database and relaxing it with the learned potential PET-OMat"}, "values": {"host_band_gap_eV": 4.53, "stable_charges": [1, -1], "transition_levels": [{"charges": "+1/-1", "above_valence_band_eV": 3.07, "below_conduction_band_eV": 1.46}], "formation_energy_with_fermi_level_at_valence_band_top_eV": {"+1": -1.08, "-1": 5.06}, "formation_energy_with_fermi_level_in_mid_gap_eV": 1.18, "growth_for_these_energies": {"favours_the_defect": "most", "chemical_potentials_from_elements_at_0_K_eV": {"H": -0.71}, "in_equilibrium_with": ["H₂ gas at 1000 K and 1 bar"]}}, "ground_state": {"method": "r²SCAN", "program": "our DFT code", "energy_above_hull_meV_per_atom": 152, "magnetic_order": "none"}, "notes_on_the_results": {"notes": ["Aligned by the mean electrostatic potential, HSE06's valence-band top lies 0.70 eV below r²SCAN's, and its conduction-band bottom 0.02 eV above r²SCAN's, whose gap is 3.80 eV with the supercell's settings. Unless it is said below, a deep level stays put while those edges move, so its depth changes by that edge's shift.", "The level (+1/−1) takes more than one electron at once (negative U), and there the charge 0 lies 1.02 eV higher with its electron self-trapped (and its self-interaction taken out).", "At a charge of +1, it has 1 N at 1.04 Å. At a charge of −1, it has 2 Al at 1.73 to 1.79 Å and 1 Y at 1.99 Å.", "These further numbers aren't settled. The distortion that traps the electron costs 1.22 eV, so that its light would peak at 2.87 eV.", "With the Fermi level at the valence-band top, the formation energy is 3.01 eV at a charge of 0. By these runs that charge is never stable.", "H₂ is taken as no richer than at 1000 K and 1 bar, and all else is at 0 K. With the Fermi level less than 1.08 eV above the valence-band top its energy is below zero, so it would form until it had pushed the Fermi level back."]}, "run_times": {"this_property": ["Our DFT code, r²SCAN single point (16 atoms, 45 k-points): 6 s on 4 vCPUs (AMD EPYC).", "Our DFT code, HSE06 single point with band energies (16 atoms, 3×3×3 k-mesh, bands at 1 k-point): 25 s on 16 vCPUs (AMD EPYC).", "Our DFT code, r²SCAN single point with band energies (16 atoms, 108 k-points, bands at 4 k-points): 12 s on 4 vCPUs (AMD EPYC).", "Our DFT code, r²SCAN DFPT Γ-point phonons, permittivity and Born charges with their ground state (16 atoms, 45 k-points, 45-point k-mesh for the density and further k-points of its own for the field's response): 26 s on 16 vCPUs (AMD EPYC).", "pydefect, finite-size charge corrections, 20 runs: 1 to 3 s each on 4 vCPUs (AMD EPYC), summing to 42 s.", "Its runs, timed or not, include those on the perfect crystal, and any on an element, but not those behind its hull of competing phases."]}}